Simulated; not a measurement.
{"material": "amorphous Sn₅Se₉₅", "nominal_atomic_percent": {"Se": 95.0, "Sn": 5.0}, "how_its_cells_were_made": "A learned potential (a NEP) cooled 6 melts of about 100 atoms (starting temperature 1200 K) at 0.7 K/ps, under 0.3 GPa, and another, PET-MAD, annealed them. VASP, in r²SCAN+rVV10 without spin, then relaxed each glass's atoms and volume at 0 K. The melts were cooled under a load, which was chosen to bring six trial glasses near their measured densities. So fast a quench leaves more disorder than a real glass has, and the composition may really crystallise or unmix.", "cell": "Number 3 of 6. One cell's values scatter about the glass's.", "atoms_in_the_cell": {"Se": 95, "Sn": 5}, "structure": {"method": "A learned potential's quench, last relaxed in r²SCAN+rVV10 by our DFT code.", "cubic_cell_side_angstrom": 14.494, "positions_angstrom": {"Se": [[10.44, 8.23, 5.86], [6.06, 11.81, 2.07], [14.38, 3.11, 4.28], [6.01, 5.29, 14.22], [4.11, 13.16, 13.34], [10.7, 5.5, 4.11], [0.1, 3.95, 0.24], [1.42, 4.96, 1.91], [8.57, 0.79, 5.93], [8.98, 9.28, 2.39], [6.82, 10.41, 6.02], [0.69, 11.68, 13.64], [6.18, 13.69, 9.23], [11.81, 13.14, 13.53], [13.95, 10.15, 7.62], [0.59, 6.21, 12.32], [6.91, 1.98, 7.13], [0.81, 11.94, 4.76], [12.38, 2.1, 5.01], [6.93, 8.05, 6.25], [8.87, 0.18, 1.02], [12.65, 6.94, 1.36], [2.21, 10.69, 3.34], [12.34, 11.81, 8.07], [11.78, 8.6, 13.14], [5.2, 13.22, 7.23], [0.14, 7.87, 10.75], [13.43, 9.6, 11.87], [10.35, 11.32, 5.13], [6.35, 7.41, 11.63], [7.42, 11.68, 9.71], [2.11, 13.25, 6.21], [12.68, 1.24, 1.63], [12.59, 13.46, 1.24], [12.92, 6.03, 3.55], [7.48, 7.09, 4.17], [12.0, 1.85, 12.59], [5.92, 9.58, 1.32], [3.75, 5.17, 9.63], [13.93, 3.7, 9.94], [3.44, 2.41, 12.05], [1.92, 6.2, 8.51], [13.98, 8.85, 1.75], [7.02, 0.74, 2.38], [9.36, 13.24, 10.74], [5.37, 10.16, 9.2], [0.85, 0.89, 4.3], [9.02, 7.64, 0.69], [11.7, 2.94, 7.08], [7.72, 11.32, 12.82], [8.96, 5.11, 7.32], [2.09, 13.05, 0.34], [2.83, 1.1, 3.13], [4.03, 3.31, 8.22], [4.42, 1.73, 4.79], [10.7, 8.32, 8.2], [7.41, 7.66, 9.58], [12.38, 4.05, 11.74], [3.61, 2.01, 14.36], [10.34, 3.5, 2.86], [9.77, 4.88, 13.77], [8.85, 2.41, 9.9], [8.76, 11.28, 7.02], [3.73, 9.78, 0.24], [5.5, 6.85, 2.89], [2.74, 7.74, 0.63], [5.2, 4.46, 2.98], [12.79, 9.98, 3.39], [12.77, 13.61, 6.71], [10.14, 8.05, 11.5], [2.05, 0.41, 9.57], [2.87, 6.37, 13.03], [10.05, 0.45, 9.35], [7.18, 1.88, 13.41], [11.06, 13.49, 4.89], [7.0, 4.23, 6.38], [11.86, 6.3, 8.46], [1.88, 8.43, 4.03], [6.25, 3.8, 12.4], [1.45, 1.13, 11.7], [3.33, 11.75, 7.67], [3.95, 4.02, 4.98], [8.76, 4.12, 1.28], [7.36, 14.02, 4.36], [13.07, 1.92, 8.73], [13.74, 6.44, 6.97], [3.58, 7.96, 5.61], [4.24, 10.05, 11.24], [3.37, 12.31, 11.36], [13.85, 13.08, 12.28], [8.58, 5.49, 9.58], [1.92, 2.29, 8.12], [2.71, 8.29, 7.76], [10.31, 11.04, 1.58], [0.35, 1.66, 0.63]], "Sn": [[9.5, 2.63, 12.41], [8.22, 12.19, 0.68], [12.99, 8.64, 5.69], [8.14, 8.77, 13.0], [3.64, 4.49, 0.6]]}}, "density": {"method": "The volume that VASP's r²SCAN+rVV10 gave after the learned potential's quench.", "known_error": "It was about 4% under the measured density in 32 chalcogenide glasses and films.", "g_per_cm3": 4.41}, "thermal_conductivity": {"method": "Calculated by the harmonic theory of Allen and Feldman, in r²SCAN+rVV10 without spin, by our plane-wave PAW DFT code. That relaxed the cell's atoms again at its volume, to 0.003 eV/Å, and found its force constants by perturbation theory, at 300 eV and Γ. They were interpolated to 4×4×4 wavevectors. The long-ranged forces of the Born charges are left out in this cell, where the filled and empty levels at that k-point, which may be a defect's, lie within 0.5 eV, and the levels there are smeared by 0.05 eV. A mode's diffusivity sums its couplings to the others by the heat flux, and we gave that sum's delta function a Gaussian's standard deviation of 0.34 meV, which is four spacings of the lower half of the modes. The modes have Bose–Einstein statistics, and the structure is frozen at every temperature. Anharmonicity, the long free paths of sound waves, any electrons' heat and a film's interfaces are left out.", "known_error": "It usually reads low, and it failed its check on changes. For about 35 chalcogenide glasses and films at room temperature, it gave a median of about 0.75 of the measured value, and 0.6 to 1.15 for eight in ten. Most bulk selenides read about 0.7, as did Ge₂Sb₂Te₅, the best-measured film, while one laboratory's films and two Te-rich glasses mostly read high. It followed the changes among bulk Ge–Ga–Se glasses, but among like tellurides it did worse than assuming none. Other temperatures are unchecked, and many such glasses soften or crystallise below 600 K.", "at_300_k_w_per_m_k": 0.132, "along_x_y_and_z_at_300_k_w_per_m_k": [0.129, 0.137, 0.131], "by_temperature_w_per_m_k": {"100 K": 0.123, "150 K": 0.129, "200 K": 0.131, "250 K": 0.132, "300 K": 0.132, "400 K": 0.133, "500 K": 0.133, "600 K": 0.133}}, "run_times": ["r²SCAN+rVV10 relaxation, perturbation theory and Allen–Feldman sums in our DFT code (100 atoms): 1,044 s on 16 vCPUs (AMD EPYC)."]}